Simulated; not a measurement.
{"formula": "Tb7RhI12", "space_group": "R-3", "property": "orbital make-up of the electronic states", "method": {"name": "r²SCAN+rVV10, with Löwdin's projections of the states", "program": "our DFT code", "known_error": "In our tests on 61 crystals, our DFT code and VASP agreed within 0.05 eV on a centre and 1 point on a share nine times in ten, but another choice of orbitals often changes a share by 10 to 60% of itself, and typically moves a centre by 0.1 eV, or by 0.3 for an early metal's d and 0.7 for a metal's p."}, "notes": ["Our DFT code projects the states on free atoms' orbitals, made orthogonal by Löwdin's method, and our own script averages over energy, so counts and shares are approximate.", "A shell's centre is the mean energy of the middle 80% of its filled states, over all its element's atoms, and its marks are the means around their 10% and 90% points. Its count includes its share of the bonds, so a formally empty shell has one too.", "Energies are from the valence-band top, and states are counted down to −12 eV, or −17 for Tb 5d and I 5p. A shell may have gaps between its marks, so its centre is a mean and needn't be a level. Weight in a distant band can pull a mark far out, and the centre too.", "The shares of the highest filled and the lowest empty state are means over any states that are degenerate with them. Those within 0.3 eV can differ, since a flatter band nearby can outweigh that state.", "The rest of the states lies in shells that aren't named, such as most elements' outer s, or in no orbital, as between the atoms. Most metals' empty p shells aren't projected on, so their neighbours' counts and shares take in part of that weight.", "The d shell of Tb is wide enough to take in part of the neighbours' states, so its weight in the filled states can be too high.", "These states are calculated without spin–orbit coupling, which would split I 5p.", "The remaining notes are on the crystal's structure and ground state.", "Tb is calculated as trivalent, with its 4f electrons held in the core, so their moment and levels are left out. Its PAW file is pslibrary's, regenerated with an added f projector that was set by agreement with VASP.", "The ground state's values with spin–orbit coupling are our DFT code's without it, plus the changes that VASP finds in r²SCAN, since our DFT code can't add it with our PAW files that hold 4f electrons in the core."], "caution": "The crystal's structure or ground state is in some doubt; see the notes after the results.", "structure": {"cell": {"a": 15.436, "c": 10.733}, "sites": [["Tb", "3a", 0, 0, 0], ["Tb", "18f", 0.0442, 0.16, 0.3591], ["Rh", "3b", 0, 0, 0.5], ["I", "18f", 0.016, 0.5876, 0.16], ["I", "18f", 0.0507, 0.1817, 0.8401]], "relaxed_in": "r²SCAN+rVV10", "starting_structure": "a calculated one from the Materials Project"}, "values": {"filled_shells": {"Tb 5d": {"electrons_per_atom": 2.0, "centre_eV": null, "lower_mark_eV": null, "upper_mark_eV": -0.1}, "Rh 4d": {"electrons_per_atom": 8.0, "centre_eV": -2.98, "lower_mark_eV": -3.3, "upper_mark_eV": -2.8}, "I 5p": {"electrons_per_atom": 5.3, "centre_eV": -4.46, "lower_mark_eV": -5.6, "upper_mark_eV": -3.3}}, "shares_within_0.3_eV_of_the_valence_band_top_percent": {"Tb 5d": 71, "I 5p": 9, "the rest": 19}, "shares_within_0.3_eV_of_the_conduction_band_bottom_percent": {"Tb 5d": 79, "I 5p": 11, "Rh 4d": 2, "the rest": 7}, "shares_of_the_highest_filled_state_percent": {"Tb 5d": 71, "I 5p": 11, "the rest": 19}, "shares_of_the_lowest_empty_state_percent": {"Tb 5d": 80, "I 5p": 13, "the rest": 8}}, "ground_state": {"method": "r²SCAN+rVV10", "program": "our DFT code", "energy_above_hull_meV_per_atom": 0, "magnetic_order_without_4f_moments": "none"}, "notes_on_the_results": {"notes": ["Part of Tb 5d lies far down, among the s bands, which pull its lower mark down to −9.0 eV, and can pull its centre too, which comes out at −3.17 eV, so neither is given as a value.", "The remaining notes are on the crystal's structure and ground state.", "The ground state's band edges weren't searched for again with spin–orbit coupling, so its gap with that may be too wide.", "In r²SCAN+rVV10, a gap as narrow as this crystal's is often half the real one, or less."]}, "run_times": {"this_property": ["Our DFT code, r²SCAN+rVV10 single point with density of states (20 atoms, 4×4×4 k-mesh, 7×7×7 k-mesh for the density of states): 94 s on 16 vCPUs (AMD EPYC)."]}}